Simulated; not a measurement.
{"formula": "Ba2NpO2(PO4)2", "space_group": "C2/m", "property": "magnetic ordering temperature, exchange couplings and magnons", "method": {"name": "r²SCAN+U (U = 1 eV on Np) fit to collinear orders' energies, with a classical Monte Carlo", "program": "The DFT code and UppASD 6.0.2", "known_error": "Our tests had too few crystals with such spins to give its error."}, "notes": ["These values belong to the calculated collinear order, which may well not be the real one, and another order would have others.", "The couplings are from the energies of collinear orders, with the relaxed crystal held. 10 runs were made, in cells of up to 30 atoms. The k-meshes have 24 to 36 points.", "The Curie–Weiss temperature is much rougher than an ordering temperature, and can have the wrong sign where couplings compete.", "With the same couplings, quantum spins S would have mean-field and Curie–Weiss temperatures (S + 1)/S times as large as these classical ones.", "With a U the couplings and magnons may still be too strong. Classical spins order too low, which can hide that in the temperature.", "The remaining notes are on the crystal's structure and ground state.", "The ground state's moments on neptunium are the spins alone, without the orbital moments that spin–orbit coupling brings. The real moments on neptunium, and their order, may be quite different, or they may vanish.", "With spin–orbit coupling a gap in r²SCAN+U is usually too narrow, so it needn't be nearer the real one than the gap without.", "r²SCAN+U can choose the wrong magnetic order, or give one to a crystal that really has none."], "caution": "Some of these results are doubtful; see the notes after them.", "values": {"curie_temperature_K": null}, "structure": {"cell": {"a": 12.571, "b": 5.465, "c": 6.999, "beta": 103.02}, "sites": [["Ba", "4i", 0.3373, 0, 0.2927], ["Np", "2a", 0, 0, 0], ["P", "4i", 0.3525, 0, 0.7758], ["O", "4i", 0.0291, 0, 0.7649], ["O", "4i", 0.2431, 0, 0.629], ["O", "4i", 0.4482, 0, 0.6774], ["O", "8j", 0.1411, 0.2738, 0.084]], "relaxed_in": "r²SCAN+U (U = 1 eV on Np)", "starting_structure": "a guess, made by putting other elements into another crystal's structure, and relaxing or resizing it with learned potentials"}, "ground_state": {"method": "r²SCAN+U", "program": "dft", "energy_above_hull_meV_per_atom": 0, "magnetic_order": "ferromagnetic", "kind_of_order_is_decided_in_this_method": false}, "notes_on_the_results": {"notes": ["Because of the f moments of Np, none of the figures below is given as a value.", "They are fitted to E = −Σ J e·e over pairs of unit vectors, so a positive J favours parallel spins. There are 5 couplings, out to 8.9 Å, which take in those of longer bonds. They have as many terms as there are energies, so nothing tests the fit. The spins are Np 1.0 μB, by the orders' net moments. Spin–orbit coupling is left out, and the functional describes the f moments of Np badly, so what follows may be far from the truth. One of the orders lies 0.11 meV per spin below the calculated order.", "The chief couplings in meV, each with the first atom's number of such neighbours: Np–Np −0.05 (2 at 5.47 Å), 0.00 (4 at 6.85 Å), 0.00 (2 at 7.00 Å), 0.00 (4 at 8.73 Å), 0.00 (4 at 8.88 Å).", "All of one atom's couplings add up to: Np −0.10 meV.", "Cooled in UppASD, the model ends in a spiral or canted state, 0.11 meV per spin below this order. In that state the Np–Np pairs at 5.47 Å that are parallel in this order have a mean cosine of −1.00, and the Np–Np pairs at 7.00 Å that are parallel in this order have a mean cosine of −1.00.", "In a classical Monte Carlo (UppASD) the cooled state orders at 0.07 K, against 0.41 K in mean field. That state isn't the collinear order that was calculated. In one direction its order has next to no stiffness, since its layers or chains are hardly coupled or since couplings cancel, and a lone layer or chain of such spins never quite orders. So the Monte Carlo's figure is only an estimate: the temperature at which the order spreads across the finite sample that was simulated, or across one of its layers. Whether and where the real crystal orders would depend on its anisotropy and on quantum fluctuations, which are left out. The Curie–Weiss temperature is −0.41 K for these classical spins.", "The remaining notes are on the crystal's structure and ground state.", "The magnetic order is undecided, since the lowest states are too close to rank with confidence.", "The gap depends on the order: in r²SCAN+U and on the same k-points, another state, with opposed spins and no net moment, has a gap that is 0.07 eV wider."]}, "run_times": {"this_property": ["r²SCAN+U single point, 10 runs (30 atoms, spin-polarised): from 25 s (24 k-points) to 64 s (36 k-points) on 16 vCPUs (Intel Xeon), summing to 6.2 min.", "UppASD, classical Heisenberg Monte Carlo temperature scan with the model's ground state (1 spin and 8 couplings per cell, supercells of some thousands of spins): 38 s on 16 vCPUs (AMD EPYC).", "Together these used 1.8 vCPU-hours."]}}